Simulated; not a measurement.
{"title": "A matched pair for the selective deposition of HfO₂: Hf(NMe₂)₄, with hexyne as the inhibitor, on oxidised Ru and on HfO₂", "precursor": "Hf(NMe₂)₄ [tetrakis(dimethylamido)hafnium]", "inhibitor": "hexyne [3-hexyne]", "series": ["Selective deposition: Hf(NMe₂)₄ [tetrakis(dimethylamido)hafnium], after hexyne [3-hexyne], on two surfaces. The first is each member in turn, and the second is amorphous HfO₂ with 6.7 OH per nm²", "Selective deposition: Hf(NMe₂)₄ [tetrakis(dimethylamido)hafnium], after each inhibitor, on two surfaces. The first is a disordered RuO₂ layer on Ru(0001), with 3.8 OH per nm² (a model of ruthenium's native oxide), and the second is amorphous HfO₂ with 6.7 OH per nm²"], "method": "Plane-wave PAW DFT, on periodic slabs. Learned potentials quenched any glass and proposed the poses and paths, and r²SCAN+rVV10 refined the lowest, so it gives the structures, bond lengths and charges. The other functionals' energies are single points on those structures, with hybrids only where the slab has a gap. A lower pose or path may exist, and only a few sorts of first reaction were searched. On a layer those were up to three sorts at what is left of the surface, and one attack on the inhibitor.", "known_errors": "Such calculations failed our test of whether they predict a measured selectivity. A kinetic rule, which we fixed beforehand, turned their energies into a call of growth on one surface, on the other, or with no selectivity. It was right for 22 of 50 published cases (44%), where always saying “no selectivity” is right for 25. Of the 25 selective cases it got 6 and had 3 backwards, and it called 9 of the other 25 selective. Where all the functionals agreed it was right for 19 of 38. On 24 further cases it got 11, as does that same guess. This tests the slabs, the energies and that rule together, and says nothing of any one energy's accuracy. The simpler comparisons of rates that are given here weren't tested themselves, and neither they nor the methods' agreement should be read as a forecast of whether or where a film grows. Each surface is one small, ideal patch, which is taken to stay as it is. A rate is that of the most reactive site that was found, however scarce, so a face with few such sites can seem as reactive as one with many. Steps, grain boundaries, dirt, later reactions, the precursor's decomposition in the gas and the growth of nuclei are left out, so a ratio of first steps' rates isn't a film's selectivity. This method's transition states missed our check against measurements: r²SCAN+rVV10 put 18 of 19, mostly of small molecules on silicon and metals, lower against the gas than experiments do, and was off by 0.38 eV on average (76% of their mean size, or 3.7 decades in a rate at 250 °C), and rev-vdW-DF2 by 0.30 eV (59%). A second check judged r²SCAN+rVV10's mean errors by pass marks that we fixed beforehand. Its measurements are mostly of small molecules, and its desorptions mostly of weakly bound ones, near 200 K. The 55 free-energy barriers to desorption from metals were 22% off, mostly too high, which passes, but is no better than guessing one value for all (rev-vdW-DF2 was 30% off, mostly too low, and misses). Without Au and Ag r²SCAN+rVV10's error is 32%, which would miss. The 31 on bare oxides and graphite were 18% off, which passes (rev-vdW-DF2 was 29% off, and misses). The 20 prefactors of desorption were 1.5 decades off, mostly too high, which only just passes, but is no better than guessing one value for all. The 16 free-energy barriers to a first reaction on metals were 26% off, mostly too low, which misses (rev-vdW-DF2 was 26% off, mostly too low, and misses). The 14 free-energy barriers to a layer's decomposition on metals were 51% off, mostly too high, which misses, and is no better than guessing one value for all (rev-vdW-DF2 was 50% off, and misses). The worst was four times too high, in a perfect layer that left its fragments no free site, and 3 more layers gave no value. The 10 chances that a precursor reacts at a collision were 4.2 decades off, too high in 8, which misses, and is no better than guessing one value for all (rev-vdW-DF2 was 4.0 decades off, too high in 8, and misses). About half of those references are our estimates from the dose that saturates a face, whereas the calculation is for its best site. The 12 chances that H₂ or CH₄ reacts at a collision with a metal were 1.6 decades off, too high in 12, which passes (rev-vdW-DF2 was 1.0 decades off, too high in 10, and passes). The 43 full layers' densities were 27% off, which misses. On metals the outcome was right for 42 of 43 molecules that react on heating, and 18 of 27 that leave whole, which misses. Another 5 of its slowest cases hadn't ended. No rate was checked for a precursor of Mo, Ru or Hf, on a native oxide, or for any precursor on a layer.", "definitions": "Energies are electronic ones, in eV, with no zero-point term. A binding energy, a top and a reaction energy count from the surface and the molecule apart, and are negative where they lie lower. A reaction's top is its highest saddle, or what stands in for one, and its products may lie higher still. Its barrier is that top above the whole molecule's bound state, as it's given. No barrier was searched between that state and the gas or a path's start, so the desorption barrier is taken as the binding's size. A reaction's values are those of the site where its path was followed, and its product may lie lower at another. A table of the fastest reaction's rates takes each method's own fastest at each temperature. But on a layer each reaction's way in from the gas was followed too, and gives the top where it's the harder step. A star marks what is bound to the surface, and ·H a molecule or ligand that has taken up a hydrogen.", "rates": {"about": "Rates are by transition-state theory, from each named method's energies on r²SCAN+rVV10's structures, with a value for each temperature. The spread is the range of the methods' logarithms. rev-vdW-DF2 and optB88-vdW are close kin, so their agreement shows little. Gases are ideal, with their translation, rigid rotation, symmetry number and spin. Calculated vibrations are r²SCAN+rVV10's harmonic ones, of the whole molecule and of the surface's light atoms that it engages. A small imaginary one counts as real, and any under 50 cm⁻¹ is raised to that. Estimated vibrations come from a rule of ours, which turns a gas's rigid motions into soft vibrations and is fitted to calculated ones, so their prefactors are only typical ones. On 919 calculated states, most of them outside that fit, it misses the free energy's thermal part by 12% on average (about 13-fold in a rate at 280 °C), and by far more with bulky ligands, so it's shifted to match a like calculated state where there is one. For a bulky precursor that is bonded or reacting on an insulator's layer, that shift instead comes from fits of ours to how tightly its structure is held, made on about 4,000 calculated states. With each face left out in turn, they miss those states' thermal part by 5% on average (about threefold in a rate at 250 °C). They're less sure in the most crowded states, and at a top that is no saddle. On a conductor's layer the same fits are used, and are less sure, since they were made on insulators. They're corrected there by half of their mean miss on the clean face, for that precursor or else for others. Every site is taken to cover 0.2 nm², to match the calculated one, to ignore its neighbours and to trap each molecule that strikes it while it's empty. Desorption follows from that by detailed balance. “At once” marks a constant over kT/h, about 10¹³ s⁻¹, where this theory fails and no spread is given. A reaction's rate is how fast an unreacted site is converted for good, if that were its only reaction. A product can fall back until its by-product leaves, or until a further step uses it up, which is assumed to take a second. Only the time that a site spends unreacted is counted, so a rate can exceed that step's. The rate includes the wait for a molecule, so it can't exceed the collisions, and methods that all reach that limit may still differ on the barrier. Tunnelling, other conformers and a weakly bound molecule's free gliding are left out, so the spread isn't the whole error. These are single steps on an ideal face, and not rates of growth.", "celsius": [150, 250, 350], "pressures_Pa": {"precursor": 10, "inhibitor": 100}}, "surfaces": {"oxidised Ru": {"is": "a disordered RuO₂ layer on Ru(0001), with 3.8 OH per nm² (a model of ruthenium's native oxide)", "note": "This is one patch of 1.6 nm², whose sites differ from each other and from other patches', and it has many forms of much the same energy. Its thickness and oxygen content were set, and not calculated. In r²SCAN+rVV10 some of its Ru have weak moments, which weren't checked against a measurement.", "work_function_eV": {"r²SCAN+rVV10": 5.54}}, "HfO₂": {"is": "amorphous HfO₂ with 6.7 OH per nm²", "note": "This is one patch of 1.2 nm² of one glass, whose sites differ from each other and from other patches'.", "slab's_band_edges_from_the_vacuum_eV": {"r²SCAN+rVV10": {"highest_filled": -5.69, "lowest_empty": -1.4}, "HSE06-D3(BJ)": {"highest_filled": -6.39, "lowest_empty": -1.07}}}}, "precursor_on_the_clean_surfaces": {"oxidised Ru": {"cell": "1.57 nm², 132 atoms before the gas, 1×1 k-points and 540 eV", "doubts": ["Some of these results are doubtful; see the notes after them."], "whole_molecule": {"held_by": "1 bond between its Hf and the face's O, 2 bonds between its N and the face's Ru and 1 hydrogen bond between its N and the face's H", "shortest_distances_Å": {"its Hf to the face's O": 2.12, "its N to the face's Ru": 2.06, "its N to the face's H": 2.29}, "its_most_stretched_bond": "Hf–N, by 11%", "bader_charge_of_the_bound_molecule_e": 0.63, "binding_energy_eV": {"r²SCAN+rVV10": -3.82, "rev-vdW-DF2": -3.02, "optB88-vdW": -3.39, "spread": "0.80 eV (21%)"}, "vibrations": "calculated", "desorption": {"log10_rate_constant_per_second": {"r²SCAN+rVV10": [-20.9, -12.5, -6.9], "rev-vdW-DF2": [-11.3, -4.8, -0.4], "optB88-vdW": [-15.7, -8.4, -3.4], "spread": [9.6, 7.7, 6.5]}}}, "fastest_reaction_by_r²SCAN+rVV10_at_250_C": {"equation": "O–H* + Hf(NMe₂)₄ → O–Hf(NMe₂)₃* + HNMe₂", "sort": "exchange of its NMe₂ with the face's O–H", "lengths_at_its_top_Å": {"O–H, parting": 2.15, "H–N, forming": 1.02, "Hf–O, forming": 2.83}, "vibrations": "calculated"}, "log10_rate_of_the_fastest_reaction_per_site_per_second": {"r²SCAN+rVV10": [4.1, 4.1, 4.0], "rev-vdW-DF2": [4.1, 4.1, 4.0], "optB88-vdW": [4.1, 4.1, 4.0], "spread": [0.0, 0.0, 0.0]}, "other_reactions": [{"equation": "Hf(NMe₂)₄ → C₈H₂₃HfN₄* + H*, by C–H scission (one of its paths)", "doubts": ["Some of these results are doubtful; see the notes after them."], "r²SCAN+rVV10": {"reaction_energy_eV": -3.46}, "notes_on_the_results": {"doubts": ["At 250 °C its product mostly falls back.", "Its reaction energy is that of a lower form of the product, to which no way was calculated."]}}, {"equation": "Hf(NMe₂)₄ → C₈H₂₃HfN₄* + H*, by C–H scission (one of its paths)", "r²SCAN+rVV10": {"reaction_energy_eV": -4.07}}], "notes_on_the_results": {"doubts": ["The face has rearranged under the bound molecule, in that 1 of its Ru–O bonds parted. The binding includes that, and no barrier to it was searched for.", "In r²SCAN+rVV10 the sizes of the face's moments grow by 3 μB in all under the bound molecule, and the binding includes that change.", "The single point of the bound molecule has a force of 0.17 eV/Å, where the run that made its structure had 0.02."]}}, "HfO₂": {"cell": "1.19 nm², 105 atoms before the gas, 1×1 k-points and 540 eV", "doubts": ["Some of these results are doubtful; see the notes after them."], "whole_molecule": {"held_by": "1 bond between its Hf and the face's O, 1 bond between its N and the face's Hf and 1 hydrogen bond between its N and the face's H", "shortest_distances_Å": {"its Hf to the face's O": 2.13, "its N to the face's Hf": 2.33, "its N to the face's H": 1.88}, "its_most_stretched_bond": "Hf–N, by 11%", "bader_charge_of_the_bound_molecule_e": 0.07, "binding_energy_eV": {"r²SCAN+rVV10": -2.19, "rev-vdW-DF2": -1.83, "optB88-vdW": -2.14, "HSE06-D3(BJ)": -2.18, "ωB97M-V": -2.24, "spread": "0.41 eV (19%)"}, "vibrations": "calculated", "desorption": {"log10_rate_constant_per_second": {"r²SCAN+rVV10": [-2.5, 2.2, 5.5], "rev-vdW-DF2": [1.7, 5.7, 8.3], "optB88-vdW": [-1.9, 2.7, 5.9], "HSE06-D3(BJ)": [-2.4, 2.3, 5.5], "ωB97M-V": [-3.2, 1.7, 5.0], "spread": [4.9, 4.0, 3.3]}}}, "fastest_reaction_by_r²SCAN+rVV10_at_250_C": {"equation": "O–H* + Hf(NMe₂)₄ → O–Hf(NMe₂)₃* + HNMe₂", "doubts": ["Some of these results are doubtful; see the notes after them."], "sort": "exchange of its NMe₂ with the face's O–H", "lengths_at_its_top_Å": {"O–H, parting": 1.1, "H–N, forming": 1.5, "Hf–O, forming": 2.56}, "vibrations": "calculated and estimated", "notes_on_the_results": {"doubts": ["Another proposed path, which might be lower, came to nothing in DFT."]}}, "log10_rate_of_the_fastest_reaction_per_site_per_second": {"r²SCAN+rVV10": [4.1, 4.1, 4.0], "rev-vdW-DF2": [4.1, 4.1, 3.9], "optB88-vdW": [4.1, 4.1, 4.0], "HSE06-D3(BJ)": [4.1, 4.1, 4.0], "ωB97M-V": [4.1, 4.1, 4.0], "spread": [0.0, 0.0, 0.1]}, "other_reactions": [{"equation": "Hf(NMe₂)₄ → HfC₈H₂₄N₄(H)*, with what it took from the face in brackets", "no_result": "DFT followed it, but its top, its product or its rate was unsound, so its values are left out. As calculated it wasn't clearly faster than those that are given, though it might be."}, {"equation": "Hf(NMe₂)₄ → Hf(NMe₂)₃* + NMe₂*", "no_result": "DFT followed it, but its top, its product or its rate was unsound, so its values are left out. As calculated it wasn't clearly faster than those that are given, though it might be."}], "notes_on_the_results": {"doubts": ["The face has rearranged under the bound molecule, in that 1 of its Hf–O bonds parted. The binding includes that, and no barrier to it was searched for."]}}}, "inhibitor_on_the_clean_surfaces": {"oxidised Ru": {"cell": "1.57 nm², 132 atoms before the gas, 1×1 k-points and 540 eV", "whole_molecule": {"held_by": "2 bonds between its C and the face's Ru", "shortest_distances_Å": {"its C to the face's Ru": 2.06}, "its_most_stretched_bond": "C–C, by 5%", "bader_charge_of_the_bound_molecule_e": 0.19, "binding_energy_eV": {"r²SCAN+rVV10": -1.39, "rev-vdW-DF2": -1.0, "optB88-vdW": -1.23, "spread": "0.39 eV (28%)"}, "vibrations": "calculated", "desorption": {"log10_prefactor_per_second_at_250_C": 19.0, "log10_rate_constant_per_second": {"r²SCAN+rVV10": [3.3, 6.4, 8.4], "rev-vdW-DF2": [8.0, 10.1, 11.5], "optB88-vdW": [5.3, 7.9, 9.7], "spread": [4.7, 3.7, 3.1]}}}, "fastest_reaction_by_r²SCAN+rVV10_at_250_C": {"equation": "hexyne → C₆H₁₀*, with new covalent bonds (one of its paths)", "doubts": ["Some of these results are doubtful; see the notes after them."], "sort": "a reaction in which the face's O–H bond parts", "lengths_at_its_top_Å": {"O–H, parting": 0.97, "C–O, forming": 2.36}, "bader_charge_of_the_gas's_atoms_at_its_end_e": 1.42, "barrier_eV": {"r²SCAN+rVV10": 1.16, "rev-vdW-DF2": 0.78, "optB88-vdW": 0.82, "spread": "0.38 eV (33%)"}, "top_eV": {"r²SCAN+rVV10": -0.24, "rev-vdW-DF2": -0.23, "optB88-vdW": -0.41, "spread": "0.18 eV (75%)"}, "reaction_energy_eV": {"rev-vdW-DF2": -3.07, "optB88-vdW": -3.16}, "vibrations": "calculated", "log10_prefactor_per_second_at_250_C": 13.8, "notes_on_the_results": {"doubts": ["One of its bonds parts where no saddle was located, so its saddle is that of another stage."]}}, "log10_rate_of_the_fastest_reaction_per_site_per_second": {"r²SCAN+rVV10": [-0.1, 1.6, 1.4], "rev-vdW-DF2": [1.9, 1.6, 1.3], "optB88-vdW": [3.7, 3.3, 2.8], "spread": [3.8, 1.7, 1.5]}, "other_reactions": [{"equation": "hexyne → C₆H₁₀*, with new covalent bonds (one of its paths)", "doubts": ["Some of these results are doubtful; see the notes after them."], "r²SCAN+rVV10": {"top_eV": -0.22, "reaction_energy_eV": -3.35}, "notes_on_the_results": {"doubts": ["Its reaction energy is that of a lower form of the product, to which no way was calculated."]}}, {"equation": "hexyne → C₆H₉* + H*, by C–H scission", "r²SCAN+rVV10": {"top_eV": -0.15, "reaction_energy_eV": -1.02}, "notes_on_the_results": {"doubts": ["At 250 °C its product mostly falls back."]}}, {"equation": "O–H* + hexyne → O–(hexyne·H)*", "r²SCAN+rVV10": {"top_eV": 0.16, "reaction_energy_eV": -1.78}}]}, "HfO₂": {"cell": "1.19 nm², 105 atoms before the gas, 1×1 k-points and 540 eV", "whole_molecule": {"held_by": "no bond or hydrogen bond, going by distances", "shortest_distances_Å": {"its C to the face's Hf": 2.91}, "bader_charge_of_the_bound_molecule_e": 0.02, "binding_energy_eV": {"r²SCAN+rVV10": -0.95, "rev-vdW-DF2": -0.77, "optB88-vdW": -1.01, "HSE06-D3(BJ)": -1.05, "ωB97M-V": -1.04, "spread": "0.28 eV (29%)"}, "vibrations": "calculated", "desorption": {"log10_prefactor_per_second_at_250_C": 17.0, "log10_rate_constant_per_second": {"r²SCAN+rVV10": [6.9, 8.8, 10.1], "rev-vdW-DF2": [9.0, 10.6, 11.6], "optB88-vdW": [6.2, 8.3, 9.6], "HSE06-D3(BJ)": [5.7, 7.9, 9.3], "ωB97M-V": [5.9, 8.0, 9.4], "spread": [3.3, 2.7, 2.3]}}}, "fastest_reaction_by_r²SCAN+rVV10_at_250_C": {"equation": "O–H* + hexyne → O–(hexyne·H)*", "doubts": ["Some of these results are doubtful; see the notes after them."], "sort": "addition of the face's O–H across its C≡C bond", "lengths_at_its_top_Å": {"O–H, parting": 0.99, "O–H, forming": 1.73, "O–C, forming": 2.08}, "bader_charge_of_the_gas's_atoms_at_its_end_e": 0.55, "barrier_eV": {"r²SCAN+rVV10": 1.72, "rev-vdW-DF2": 1.65, "optB88-vdW": 1.7, "HSE06-D3(BJ)": 1.89, "ωB97M-V": 1.97, "spread": "0.32 eV (19%)"}, "top_eV": {"r²SCAN+rVV10": 0.77, "optB88-vdW": 0.69, "HSE06-D3(BJ)": 0.84, "ωB97M-V": 0.93}, "reaction_energy_eV": {"r²SCAN+rVV10": -1.93, "rev-vdW-DF2": -1.78, "optB88-vdW": -1.92, "HSE06-D3(BJ)": -2.05, "ωB97M-V": -1.83, "spread": "0.27 eV (14%)"}, "vibrations": "calculated", "log10_prefactor_per_second_at_250_C": 10.8, "notes_on_the_results": {"doubts": ["Its top is that of an earlier step, on the one way that DFT traced back from its path's start, and another way might be lower."]}}, "log10_rate_of_the_fastest_reaction_per_site_per_second": {"r²SCAN+rVV10": [-10.8, -8.9, -7.6], "rev-vdW-DF2": [-12.0, -9.9, -8.5], "optB88-vdW": [-9.8, -8.1, -6.9], "HSE06-D3(BJ)": [-11.8, -9.6, -8.2], "ωB97M-V": [-12.8, -10.4, -8.9], "spread": [3.0, 2.3, 2.0]}}}, "inhibitor_layers": {"oxidised Ru": {"form": "a layer of C₆H₁₀ from hexyne, held by C–O bonds (hexyne → C₆H₁₀*)", "doubts": ["Some of these results are doubtful; see the notes after them."], "molecules_in_the_cell": 1, "molecules_per_nm2": 0.6, "height_Å": 3.5, "bonds_to_the_face": {"C–O": {"for_each_molecule": 2.0, "mean_Å": 1.35}}, "share_of_the_face_hidden_from_above": 0.23, "widest_opening_from_above_Å": 8.9, "face's_protons_left_in_the_cell": {"O–H": 6}, "energy_of_adding_the_first_eV": {"r²SCAN+rVV10": -3.35, "rev-vdW-DF2": -3.1, "optB88-vdW": -3.18, "spread": "0.25 eV (7%)"}, "notes_on_the_results": {"doubts": ["The layer that we call full hides 23% of the face, not counting the face's own groups, and has an opening 8.9 Å wide. One more molecule can be added, and only our criterion on its energy stops the layer there."]}}, "HfO₂": {"no_layer": "No layer was built, since by r²SCAN+rVV10 the whole molecule leaves within a second even at 100 °C, and no reaction that was found would leave a lasting product within an hour at 1 kPa and up to 400 °C."}}, "precursor_on_a_full_layer": {"oxidised Ru": {"cell": "1.57 nm², with 148 atoms in the slab and its layer, 1×1 k-points and a cutoff of 540 eV", "not_searched": ["No further reaction was searched, since in the learned potential the precursor reacts freely with the face itself."], "whole_molecule": {"held_by": "bonding of its Hf to the face's O and bonding of its N to the face's Ru", "shortest_distances_Å": {"its Hf to the face's O": 2.2, "its N to the face's Ru": 2.09}, "height_of_its_Hf_above_the_undisturbed_layer's_highest_heavy_atom_Å": -1.0, "bader_charge_of_the_bound_molecule_e": 0.69, "binding_energy_eV": {"r²SCAN+rVV10": -3.25, "rev-vdW-DF2": -2.6, "optB88-vdW": -3.02, "spread": "0.65 eV (20%)"}, "vibrations": "estimated", "desorption": {"log10_prefactor_per_second_at_250_C": 22.5, "log10_rate_constant_per_second": {"r²SCAN+rVV10": [-15.1, -7.9, -3.0], "rev-vdW-DF2": [-7.3, -1.6, 2.3], "optB88-vdW": [-12.4, -5.7, -1.2], "spread": [7.8, 6.3, 5.3]}}}, "log10_rate_of_the_fastest_reaction_per_site_per_second": {"r²SCAN+rVV10": [4.0, 4.1, 4.0], "rev-vdW-DF2": [4.0, 4.1, 4.0], "optB88-vdW": [4.0, 4.1, 4.0], "spread": [0.0, 0.0, 0.0]}}}, "precursor_on_a_layer_with_one_molecule_missing": {"oxidised Ru": "The cell holds one molecule, so this is the clean surface."}, "comparison": {"about": "These are calculated steps on ideal slabs, and no forecast of whether or where a film grows, even where the methods agree. A rule that we built on such steps called 22 of 50 published cases of selective deposition rightly (44%), where always saying “no selectivity” gets 25. What follows comes from the same states as the rates above. The precursor's uptake is how often an empty site gains it for at least a second. Where the bound molecule stays that long, every collision is assumed to count, less any that a calculated saddle before that state turns back. Otherwise it's the collisions times the chance of its likeliest reaction that leaves its central atom there. It has a range where a product can fall back or carry that atom off, or where the whole molecule, if it ignored its neighbours, would fill most sites but leaves within a second, as the further step that uses that state up takes a second or no time. Where r²SCAN+rVV10 has a by-product leave within that second, its calculated exit is the further step, and gives no range. By our own criterion the inhibitor stays where a lone molecule takes the layer's form within 100 s at 100 Pa, and then can't return to the gas within a second. A form that loses an H to a metal, or an acidic one to a bare metallic nitride's N or a metal's adsorbed O (whose hop to the metal is assumed), stays instead unless it's over 0.2 eV uphill in free energy, with that H adsorbed or gone as H₂ at 0.1 Pa, and always where we lack the H's energy. The layer is then taken to be complete, unless heat removes one of its molecules, or takes one over the top of a scission on a metal (other than a β hydrogen's), within a second, which may only thin it, and the precursor then has no rate. Nor has it where a form that wouldn't last crosses such a top, or loses one of two fragments other than H, sooner than it returns to the gas. Otherwise, where no form stays the surface is taken to be clean, though a few molecules may still break there, and where only another form does, whose layer wasn't calculated, the precursor has no rate. A layer is full by our own cut-off on what a further molecule gains, and a missing molecule's site is as it was before the inhibitor came. Further bonds, cross-links and reactions of a molecule's leftover ligands are left out, and only a few sorts of loss were searched. A form that has given off a by-product is assumed not to return, though on a hydroxylated oxide it might, by taking a neighbouring OH's proton.", "the_inhibitor's_fate": {"oxidised Ru": {"note": "These leave out its decomposition, which has no calculated rate.", "r²SCAN+rVV10": ["stays unless it decomposes", "stays unless it decomposes", "stays unless it decomposes"], "rev-vdW-DF2": ["stays unless it decomposes", "stays unless it decomposes", "stays unless it decomposes"], "optB88-vdW": ["stays unless it decomposes", "stays unless it decomposes", "stays unless it decomposes"]}, "HfO₂": {"r²SCAN+rVV10": ["reacts too slowly to stay", "reacts too slowly to stay", "reacts too slowly to stay"], "rev-vdW-DF2": ["reacts too slowly to stay", "reacts too slowly to stay", "reacts too slowly to stay"], "optB88-vdW": ["reacts too slowly to stay", "reacts too slowly to stay", "reacts too slowly to stay"], "HSE06-D3(BJ)": ["reacts too slowly to stay", "reacts too slowly to stay", "reacts too slowly to stay"], "ωB97M-V": ["reacts too slowly to stay", "reacts too slowly to stay", "reacts too slowly to stay"]}}, "log10_of_the_precursor's_uptake_on_oxidised Ru_over_that_on_HfO₂": {"without the inhibitor": {"r²SCAN+rVV10": [0.0, 0.0, 0.0], "rev-vdW-DF2": [0.0, 0.0, 0.2], "optB88-vdW": [0.0, 0.0, 0.0], "spread": [0.0, 0.0, 0.2]}}, "at_250_C": {"the inhibitor": "By r²SCAN+rVV10, on oxidised Ru the inhibitor stays unless it decomposes, and on HfO₂ it reacts too slowly to stay. On oxidised Ru one more molecule would still lower the free energy, by about 0.5 eV, so a real layer may be denser, and may block better. On oxidised Ru the layer that we call full hides only 23% of the face, not counting any groups of the face's own. On oxidised Ru no rate is given for the layer's loss by heat or H₂O.", "without the inhibitor": "By r²SCAN+rVV10, on oxidised Ru the precursor binds by 3.8 eV and stays, and is assumed to be taken up at every collision, which is an upper limit, as any barrier on its way in is left out. On oxidised Ru the face has to rearrange to reach its bound state. On HfO₂ the precursor is taken up by reacting (O–H* + Hf(NMe₂)₄ → O–Hf(NMe₂)₃* + HNMe₂), at about 10^4 s⁻¹. Its calculated uptake is within tenfold on the two by all 3 methods. It's over 1 s⁻¹ on both by all 3 methods."}}, "run_times": {"about": "Measured hours of all the calculations that this pair draws on, most of which other records share. A card is a GPU.", "programs": ["dft", "dft", "PET-MAD-S 1.6.0", "PET-OMat-S 1.0.0", "dft-python", "simple-dftd3 1.7"], "r²SCAN+rVV10": {"core_hours": 4047.52, "card_hours": 2.86}, "rev-vdW-DF2": {"core_hours": 189.61}, "optB88-vdW": {"core_hours": 208.31}, "HSE06-D3(BJ)": {"core_hours": 7.58, "card_hours": 0.09}, "ωB97M-V": {"core_hours": 21.6, "card_hours": 0.2}, "searches, and other runs": {"core_hours": 1766.96, "card_hours": 0.2}}}